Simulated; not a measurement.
{"formula": "Ba4BiScTi4O15", "space_group": "Cmmm", "property": "effective masses", "method": {"name": "r²SCAN without spin–orbit coupling or phonons, as the bare bands' conductivity masses, averaged over each edge's carriers at 300 K", "program": "The DFT code and BoltzTraP2 26.3.1", "known_error": "Without spin–orbit coupling, masses in compounds of Tl, Pb, Bi, Po or At can be far off, and in our tests on two lead chalcogenides were about four times the measured ones or more."}, "notes": ["A carrier's mass is the harmonic mean over directions.", "The distance to the next band is the least at one k-point, among the states within 0.1 eV of the edge.", "Spin–orbit coupling on its heavy atoms can change the masses markedly.", "The calculated cell is nearly 5 copies of a smaller one. That folds the bands, so the next band can be the same one, brought from another wavevector.", "The remaining notes are on the crystal's structure and ground state.", "With spin–orbit coupling a gap in r²SCAN is usually too narrow, so it needn't be nearer the real one than the gap without."], "values": {"electron_mass_mₑ": 1.4, "electron_masses_by_direction_mₑ": {"along c": 0.63, "along a": 2.8, "along b": 6.9}, "electron_density_of_states_mass_mₑ": 2.3, "effective_density_of_conduction_states_at_300_K_per_cm3": 8.7e+19, "distance_to_the_next_conduction_band_eV": 0.0, "hole_mass_mₑ": 2.1, "hole_masses_by_direction_mₑ": {"along c": 1.9, "along a": 2.1, "along b": 2.2}, "hole_density_of_states_mass_mₑ": 6.2, "effective_density_of_valence_states_at_300_K_per_cm3": 3.9e+20, "distance_to_the_next_valence_band_eV": 0.0}, "structure": {"cell": {"a": 5.685, "b": 28.191, "c": 4.002}, "sites": [["Ba", "4i", 0, 0.2001, 0], ["Ba", "4i", 0, 0.3998, 0], ["Bi", "2a", 0, 0, 0], ["Sc", "2c", 0.5, 0, 0.5], ["Ti", "4j", 0, 0.0996, 0.5], ["Ti", "4j", 0, 0.3, 0.5], ["O", "2b", 0.5, 0, 0], ["O", "4f", 0.25, 0.25, 0.5], ["O", "4i", 0, 0.0979, 0], ["O", "4i", 0, 0.2999, 0], ["O", "8q", 0.2292, 0.0499, 0.5], ["O", "8q", 0.2476, 0.35, 0.5]], "relaxed_in": "r²SCAN", "starting_structure": "a calculated one from the Alexandria database"}, "ground_state": {"method": "r²SCAN", "program": "dft", "energy_above_hull_meV_per_atom": 55, "magnetic_order": "none"}, "notes_on_the_results": {"notes": ["The remaining notes are on the crystal's structure and ground state.", "Without spin–orbit coupling, a wide gap in r²SCAN of an oxide of Bi is typically within about 10% of the measured edge of absorption."]}, "run_times": {"this_property": ["r²SCAN single point with band energies, 6 runs (25 atoms, 30 k-points): from 15 s (bands at 42 k-points) to 44 s (bands at 320 k-points) on 16 vCPUs (AMD EPYC), summing to 3.3 min.", "r²SCAN single point with band energies (25 atoms, 30 k-points, bands at 1 k-point): 14 s on 4 vCPUs (AMD EPYC).", "BoltzTraP2, band interpolation and Boltzmann transport (25 atoms, 12 bands, 747 irreducible k-points): 19 s on 4 vCPUs (Intel Xeon).", "Together these used 55 vCPU-minutes."]}}